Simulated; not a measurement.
{"material": "amorphous SiO₂/largely crystalline HfO₂ with an oxide layer of 50% B and 50% Lu", "family": "dipole layers between amorphous silica and largely crystalline hafnia", "design": {"dopant": "B", "codopant": "Lu", "share": 50}, "added_cations_1e14_per_cm2": {"B": 3.63, "Lu": 3.63}, "method": "Learned potentials made this structure. NEP89 quenched the two films, and PET-MAD relaxed them, and then, with every mass set to 25 u, melted the middle of the stack at 5000 K, held it at 3200 K for 4.5 ps, cooled it to 1400 K in 9 ps and then to 100 K, and relaxed it. r²SCAN at 500 eV (PAW, Γ point, dipole correction) then relaxed it for up to 12 steps, towards 0.12 eV/Å. Atoms tagged 0 stayed where the potentials put them, and those tagged 2 moved as one body. The undoped stacks' and crystalline oxides' values were calculated beforehand in the DFT code, with the same PAW files. A threshold shift is the vacuum step of a blank, which is the same stack with a layer of HfO₂, less this stack's.", "check_against_measurements": "This method missed its check: for six elements, differences between mean shifts were 0.32 V off, where 0.25 was allowed and predicting no change gives 0.44. That supports a large change's direction, and not its size. The other quantities are unchecked. No measured shift was compared for B. No measured shift was compared for Lu.", "limits": "There is no silicon channel, gate metal or fixed charge, and the layer was put at the interface by hand. The potentials have no explicit long-range electrostatics. PET-MAD's energies favour large dipoles more than r²SCAN's do, so it probably exaggerates differences between layers. The slab's free faces can set its gap. The melt's height is fixed by an assumed volume for each oxide, which the added thickness mostly repeats.", "note": "This is one small glass. Its step scatters from glass to glass by 0.6 to 1.2 V, depending on the layer, so only the mean of many is a prediction. A state's shares are as the DFT code divides it among the atoms, and another division would give other shares.", "zero_of_the_shifts": "The blank only adds HfO₂ to HfO₂, which should shift nothing, yet its vacuum step lies 0.26 ± 0.05 V from that of the stack with no layer, for an unknown cause. So the zero of these shifts is unsure by about that much, and those from the blank were mostly more negative than the measured ones. This layer's mean shift is negative from the blank and positive from the stack with no layer, so the calculation doesn't show which way it moves a threshold.", "threshold_shift_of_all_cells_V": {"mean": -0.141, "standard_error": 0.079, "cells": 125, "mean_from_the_stack_with_no_layer": 0.133}, "r2SCAN": {"vacuum_step_hafnia_less_silica_eV": -0.368, "slab_gap_eV": 2.973, "highest_filled_state_shares": {"O": 0.91, "Si": 0.01, "Hf": 0.01, "Lu": 0.05, "B": 0.02}, "lowest_empty_state_shares": {"O": 0.54, "Si": 0.46, "Hf": 0.0, "Lu": 0.0, "B": 0.0}, "threshold_shift_V": -0.179, "largest_force_left_eV_per_angstrom": 0.099, "dopants": {"B": {"effective_coordination_number": 2.92, "oxygen_bond_angstrom": 1.373, "share_of_its_oxygens_on_Si": 0.25, "share_of_its_oxygens_on_Hf": 0.5}, "Lu": {"effective_coordination_number": 5.19, "oxygen_bond_angstrom": 2.205, "share_of_its_oxygens_on_Si": 0.25, "share_of_its_oxygens_on_Hf": 0.7}}, "Si_O_Si_bridges": 43, "oxygens_on_one_Si": 9, "O_O_bonds": 0}, "structure_from_the_learned_potentials": {"cell_angstrom": [10.5, 10.5, 29.0], "elements": "O O Si Si O O O O O Si O O O Si Si Si O O Si O Si O O Si O Si O Si O O O O O O O Si Si O Si O Si Si Si O O O Si Si O Si O O O O Si O O Si O O O O O O Si O O O O O Si O Hf O O O O Hf Hf Hf O O O O O Hf O Hf O Hf O O O O Hf Hf O O Hf O O O Hf Hf Hf O O O O Hf O O Hf O O Hf Hf O O O O O O O O Hf O Hf O O O O Hf O O O Hf Hf O Hf O O Hf O O Lu O O O O B O O Lu O Lu B O Lu O O B B O", "tags": "01011100010100111110101100111011011000000010000101000001101110110101001122121222111121212111222212121112122211222112112212211112111212212221121211111111111111111111", "positions_angstrom": [[4.548, 9.423, 6.292], [9.834, 3.534, 9.331], [1.286, 8.733, 8.901], [0.656, 2.655, 9.755], [3.623, 1.594, 13.508], [3.471, 1.255, 10.788], [8.358, 1.677, 8.462], [8.595, 7.397, 7.756], [8.01, 4.345, 7.567], [4.6, 6.459, 10.304], [7.079, 8.586, 5.802], [0.42, 1.584, 10.952], [4.397, 6.359, 8.679], [4.321, 5.8, 7.182], [5.527, 8.686, 12.049], [3.461, 0.566, 12.293], [8.744, 8.524, 10.092], [9.231, 4.783, 12.354], [10.036, 6.112, 12.691], [0.946, 1.65, 8.444], [9.498, 7.81, 8.954], [2.76, 8.645, 8.214], [5.9, 1.17, 9.665], [5.804, 4.107, 11.608], [8.089, 6.135, 5.576], [7.242, 4.876, 6.223], [7.12, 9.111, 11.973], [4.483, 1.998, 9.781], [4.712, 10.051, 12.277], [6.336, 0.711, 5.32], [4.968, 8.01, 10.657], [3.177, 5.952, 10.886], [6.229, 2.314, 7.36], [5.336, 7.586, 13.217], [2.047, 4.197, 12.652], [0.662, 1.818, 6.833], [0.393, 9.435, 6.226], [3.767, 2.085, 8.294], [6.037, 2.273, 5.762], [2.039, 2.406, 6.258], [8.977, 3.139, 8.031], [6.831, 1.205, 8.36], [0.676, 0.058, 11.453], [0.237, 0.528, 5.927], [6.647, 10.227, 7.739], [4.456, 2.57, 5.621], [3.451, 2.866, 6.877], [8.668, 8.792, 11.751], [1.895, 8.942, 5.784], [1.929, 5.007, 11.316], [9.952, 2.892, 6.748], [6.951, 3.549, 5.25], [3.434, 4.455, 7.159], [9.718, 8.455, 5.633], [8.378, 7.651, 6.168], [4.946, 3.407, 10.378], [1.682, 3.86, 10.12], [3.227, 8.516, 6.64], [9.759, 9.962, 12.019], [0.734, 6.122, 11.594], [1.95, 10.446, 12.415], [3.613, 6.975, 6.312], [5.159, 3.889, 13.03], [5.825, 5.624, 10.957], [6.135, 9.835, 6.242], [9.11, 7.421, 12.421], [0.512, 7.299, 9.078], [10.406, 6.255, 14.265], [0.296, 9.447, 7.839], [5.799, 5.492, 6.616], [0.488, 5.996, 15.734], [1.127, 9.562, 10.222], [1.462, 0.111, 22.22], [5.297, 8.865, 21.741], [4.378, 7.519, 16.801], [0.094, 0.115, 23.693], [7.084, 8.529, 18.013], [9.299, 1.861, 23.32], [1.462, 7.111, 22.219], [9.299, 8.859, 23.323], [10.058, 5.995, 17.06], [6.934, 1.266, 15.066], [1.348, 4.604, 15.749], [10.32, 1.55, 18.982], [5.342, 7.114, 23.699], [5.768, 7.047, 18.164], [8.154, 0.111, 23.748], [3.296, 5.281, 19.717], [2.574, 1.861, 21.936], [8.335, 5.401, 19.782], [4.485, 3.625, 19.857], [2.42, 1.684, 18.0], [0.095, 7.114, 23.693], [8.154, 3.612, 23.747], [4.047, 8.86, 23.324], [6.711, 7.111, 22.225], [3.315, 8.44, 14.105], [0.047, 5.367, 21.736], [0.868, 0.061, 18.297], [7.822, 1.861, 21.937], [7.1, 5.432, 18.217], [7.814, 0.134, 20.079], [3.335, 5.526, 16.252], [1.462, 3.611, 22.219], [3.317, 8.928, 19.922], [8.153, 7.11, 23.75], [5.343, 0.113, 23.697], [7.823, 5.362, 21.936], [2.003, 5.413, 18.184], [3.519, 1.866, 19.859], [7.825, 8.86, 21.937], [5.343, 3.613, 23.699], [4.046, 5.361, 23.325], [0.659, 1.555, 14.394], [1.957, 3.545, 20.056], [4.047, 1.86, 23.326], [8.051, 2.542, 15.819], [1.815, 7.11, 20.13], [0.048, 8.866, 21.736], [5.296, 5.366, 21.742], [9.559, 6.951, 19.546], [0.094, 3.612, 23.691], [2.902, 3.612, 23.747], [4.372, 0.04, 19.754], [10.05, 9.07, 18.436], [8.546, 2.012, 19.715], [3.9, 6.174, 14.501], [6.712, 0.11, 22.225], [1.854, 0.086, 20.149], [6.399, 3.658, 16.229], [7.132, 3.584, 20.136], [2.902, 0.111, 23.748], [0.714, 7.222, 18.363], [0.047, 1.866, 21.734], [2.576, 8.862, 21.933], [4.568, 5.17, 17.918], [9.298, 5.361, 23.321], [6.71, 3.612, 22.225], [5.296, 1.866, 21.741], [6.007, 3.586, 18.203], [7.038, 7.137, 20.166], [2.901, 7.111, 23.746], [8.28, 8.733, 19.509], [2.574, 5.362, 21.935], [7.659, 2.268, 17.973], [5.249, 2.568, 14.633], [1.596, 7.143, 16.212], [10.101, 2.111, 16.424], [3.657, 3.599, 15.699], [4.345, 7.182, 19.613], [3.658, 1.405, 17.26], [3.737, 0.563, 16.254], [7.35, 3.584, 11.754], [2.943, 9.065, 15.99], [8.217, 3.504, 14.048], [0.736, 3.486, 18.11], [0.377, 1.213, 15.64], [4.693, 1.989, 17.961], [2.119, 3.024, 14.258], [0.91, 0.059, 16.259], [2.211, 8.876, 18.188], [8.238, 3.927, 12.772], [4.155, 7.398, 13.945], [9.589, 3.949, 19.312]]}, "structure_after_r2SCAN": {"cell_angstrom": [10.5, 10.5, 29.0], "elements": "O O Si Si O O O O O Si O O O Si Si Si O O Si O Si O O Si O Si O Si O O O O O O O Si Si O Si O Si Si Si O O O Si Si O Si O O O O Si O O Si O O O O O O Si O O O O O Si O Hf O O O O Hf Hf Hf O O O O O Hf O Hf O Hf O O O O Hf Hf O O Hf O O O Hf Hf Hf O O O O Hf O O Hf O O Hf Hf O O O O O O O O Hf O Hf O O O O Hf O O O Hf Hf O Hf O O Hf O O Lu O O O O B O O Lu O Lu B O Lu O O B B O", "tags": "01011100010100111110101100111011011000000010000101000001101110110101001122121222111121212111222212121112122211222112112212211112111212212221121211111111111111111111", "positions_angstrom": [[4.548, 9.423, 6.292], [9.828, 3.527, 9.334], [1.286, 8.733, 8.901], [0.652, 2.651, 9.752], [3.565, 1.591, 13.434], [3.431, 1.166, 10.733], [8.358, 1.677, 8.462], [8.595, 7.397, 7.756], [8.01, 4.345, 7.567], [4.574, 6.438, 10.306], [7.079, 8.586, 5.802], [0.411, 1.585, 10.951], [4.397, 6.359, 8.679], [4.321, 5.8, 7.182], [5.491, 8.657, 12.043], [3.415, 0.524, 12.257], [8.719, 8.526, 10.079], [9.136, 4.783, 12.302], [9.976, 6.09, 12.636], [0.946, 1.65, 8.444], [9.484, 7.766, 8.98], [2.76, 8.645, 8.214], [5.895, 1.175, 9.66], [5.753, 4.067, 11.636], [8.089, 6.135, 5.576], [7.242, 4.876, 6.223], [7.079, 9.094, 11.973], [4.459, 1.962, 9.784], [4.673, 10.02, 12.269], [6.336, 0.711, 5.32], [4.957, 7.988, 10.642], [3.13, 5.97, 10.866], [6.229, 2.314, 7.36], [5.278, 7.552, 13.198], [1.985, 4.206, 12.625], [0.662, 1.818, 6.833], [0.393, 9.435, 6.226], [3.767, 2.085, 8.294], [6.037, 2.273, 5.762], [2.039, 2.406, 6.258], [8.977, 3.139, 8.031], [6.831, 1.205, 8.36], [0.637, 0.053, 11.449], [0.237, 0.528, 5.927], [6.647, 10.227, 7.739], [4.456, 2.57, 5.621], [3.451, 2.866, 6.877], [8.626, 8.793, 11.738], [1.895, 8.942, 5.784], [1.891, 5.009, 11.284], [9.952, 2.892, 6.748], [6.951, 3.549, 5.25], [3.434, 4.455, 7.159], [9.718, 8.455, 5.633], [8.378, 7.651, 6.168], [4.871, 3.361, 10.431], [1.685, 3.854, 10.091], [3.227, 8.516, 6.64], [9.708, 9.975, 11.993], [0.664, 6.092, 11.528], [1.913, 10.394, 12.399], [3.613, 6.975, 6.312], [5.138, 3.857, 13.071], [5.771, 5.577, 10.972], [6.135, 9.835, 6.242], [9.08, 7.423, 12.391], [0.512, 7.299, 9.078], [10.36, 6.216, 14.201], [0.296, 9.447, 7.839], [5.799, 5.492, 6.616], [0.414, 5.961, 15.678], [1.091, 9.568, 10.211], [1.314, 0.067, 22.154], [5.149, 8.821, 21.675], [4.282, 7.48, 16.766], [-0.054, 0.071, 23.627], [6.982, 8.493, 17.944], [9.151, 1.817, 23.255], [1.313, 7.067, 22.153], [9.151, 8.815, 23.257], [9.973, 5.953, 16.993], [6.907, 1.19, 15.019], [1.269, 4.566, 15.704], [10.222, 1.509, 18.938], [5.194, 7.07, 23.633], [5.677, 6.999, 18.119], [8.006, 0.067, 23.683], [3.21, 5.242, 19.674], [2.426, 1.817, 21.871], [8.236, 5.36, 19.731], [4.385, 3.592, 19.826], [2.329, 1.628, 17.93], [-0.053, 7.07, 23.628], [8.006, 3.568, 23.682], [3.898, 8.816, 23.258], [6.563, 7.067, 22.159], [3.25, 8.402, 14.074], [-0.101, 5.323, 21.67], [0.755, 0.03, 18.227], [7.674, 1.817, 21.871], [7.022, 5.385, 18.154], [7.721, 0.085, 20.026], [3.259, 5.491, 16.216], [1.314, 3.567, 22.154], [3.189, 8.889, 19.872], [8.005, 7.066, 23.684], [5.194, 0.069, 23.632], [7.675, 5.318, 21.87], [1.925, 5.385, 18.132], [3.41, 1.847, 19.812], [7.677, 8.816, 21.871], [5.195, 3.569, 23.634], [3.898, 5.317, 23.26], [0.624, 1.494, 14.328], [1.847, 3.493, 19.988], [3.899, 1.816, 23.26], [8.019, 2.457, 15.774], [1.686, 7.082, 20.073], [-0.101, 8.822, 21.671], [5.148, 5.322, 21.676], [9.451, 6.912, 19.473], [-0.054, 3.568, 23.626], [2.753, 3.568, 23.682], [4.238, 0.007, 19.699], [9.944, 9.038, 18.37], [8.451, 1.964, 19.668], [3.83, 6.132, 14.464], [6.563, 0.066, 22.16], [1.714, 0.028, 20.089], [6.369, 3.586, 16.171], [7.028, 3.538, 20.071], [2.754, 0.067, 23.682], [0.613, 7.191, 18.3], [-0.101, 1.822, 21.669], [2.427, 8.818, 21.867], [4.497, 5.124, 17.875], [9.15, 5.317, 23.256], [6.562, 3.568, 22.159], [5.147, 1.822, 21.676], [5.942, 3.542, 18.133], [6.923, 7.09, 20.098], [2.753, 7.067, 23.681], [8.174, 8.69, 19.432], [2.426, 5.318, 21.869], [7.592, 2.201, 17.919], [5.186, 2.477, 14.64], [1.514, 7.108, 16.157], [10.081, 2.015, 16.381], [3.589, 3.564, 15.672], [4.23, 7.147, 19.561], [3.572, 1.383, 17.204], [3.69, 0.567, 16.175], [7.29, 3.515, 11.747], [2.861, 9.046, 15.958], [8.236, 3.432, 14.013], [0.637, 3.444, 18.043], [0.349, 1.129, 15.572], [4.594, 1.974, 17.92], [2.058, 3.009, 14.22], [0.866, -0.032, 16.177], [2.104, 8.836, 18.128], [8.196, 3.875, 12.744], [4.089, 7.358, 13.918], [9.484, 3.914, 19.233]]}, "run_times": ["melt and quench of 2 cells with the learned potential PET-MAD, 64 runs (164 atoms): 3,859 to 5,714 s each on 4 vCPUs (AMD EPYC, Intel Xeon).", "r²SCAN relaxation, 127 runs (164 atoms): 118 to 786 s each on 16 vCPUs (AMD EPYC, Intel Xeon).", "HSE06 single point, 4 runs (164 atoms): 453 to 815 s each on 16 vCPUs (AMD EPYC, Intel Xeon)."]}